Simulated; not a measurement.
{"formula": "Rb6AuI2Br3", "space_group": "C2/m", "property": "refractive index and optical absorption", "method": {"name": "r²SCAN+rVV10 by independent particles, moved to HSE06's gap, without excitons, local fields, phonons or spin–orbit coupling", "program": "dft", "known_error": "In our tests on 54 crystals with direct gaps over 1.2 eV, it missed the refractive index measured below the gap by 3% on average, while Abbe numbers were about a quarter too high, and absorption near the edge was often only half the measured."}, "notes": ["If p, d or f levels of Au and I form a band edge, spin–orbit coupling mixes them, which can shrink the spread between polarisations.", "The onsets share the error of HSE06's gap. In our tests on 150 semiconductors to which it gave 1 to 4 eV, HSE06 missed the measured gap by 0.3 eV on average, and was up to about 1 eV too narrow in ionic ones.", "Coordinates of k are in the reciprocal axes of the conventional cell.", "The remaining notes are on the crystal's structure and ground state.", "In our tests on compounds of Rh, Ir, Pd, Pt or Au with oxygen or a halogen, the gap in r²SCAN+rVV10 was typically 30 to 50% narrower than HSE06's, which may itself be too wide."], "caution": "Some of these results are doubtful; see the notes after them.", "values": {"refractive_index_at_long_wavelengths": 1.73, "electronic_permittivity": 3.01, "refractive_index_at_589_nm": 1.79, "birefringence_at_long_wavelengths": 0.004, "birefringence_at_589_nm": 0.008, "abbe_number": 18, "onset_of_direct_absorption_at_1_per_μm_eV": 4.03, "onset_above_band_gap_eV": 0.05, "onset_of_direct_absorption_at_10_per_μm_eV": 4.03, "direct_absorption_at_589_nm_per_μm": 0, "efficiency_of_an_ideal_solar_cell_0.5_μm_thick_by_direct_absorption_percent": 0.0}, "structure": {"cell": {"a": 21.619, "b": 4.945, "c": 9.93, "beta": 103.62}, "sites": [["Rb", "4i", 0.1625, 0, 0.5937], ["Rb", "4i", 0.1664, 0, 0.0706], ["Rb", "4i", 0.4954, 0, 0.2489], ["Au", "2a", 0, 0, 0], ["I", "4i", 0.3341, 0, 0.668], ["Br", "2c", 0, 0, 0.5], ["Br", "4i", 0.332, 0, 0.1653]], "relaxed_in": "r²SCAN+rVV10", "starting_structure": "a calculated one from the Alexandria database"}, "ground_state": {"method": "r²SCAN+rVV10", "program": "dft", "energy_above_hull_meV_per_atom": 27, "magnetic_order": "none"}, "notes_on_the_results": {"notes": ["Every transition is moved up by 0.26 eV, which makes the least direct gap 4.03 eV, as in HSE06. The band gap in HSE06 is 3.98 eV, and without phonons nothing is absorbed between the two.", "The transition across r²SCAN+rVV10's least direct gap, at the zone-boundary point k = (0.5, 0.5, −0.5), is allowed: its Kane energy 2|p|²/m is 2.59 eV, as a mean over polarisations.", "Some polarisation reaches 1 per μm at 4.03 eV, and at 4.28 eV all of them do, a spread of 0.24 eV. The first polarisation lies along b and the last nearly perpendicular to the bc plane, 90° apart.", "Up to 11 eV, the mean ε₂, smoothed by 0.1 eV, has peaks of 4.1 at 4.9 eV, 1.9 at 5.7 eV, 3.2 at 7.2 eV and 3.5 at 9.1 eV.", "Spin–orbit coupling, which is left out, narrows the least direct gap by 0.06 eV, and may move the onsets by as much."]}, "run_times": {"this_property": ["HSE06 single point with band energies (12 atoms, 15 k-points, bands at 7 k-points): 23 s on 16 vCPUs (Intel Xeon).", "r²SCAN+rVV10 single point with independent-particle optics (12 atoms, 36 k-points, 150 bands, k·p interpolation between the k-points): 84 s on 4 vCPUs (Intel Xeon).", "r²SCAN+rVV10 single point with independent-particle optics (12 atoms, 36 k-points, 1 k-point for the optics, 39 empty bands): 59 s on 4 vCPUs (Intel Xeon).", "Together these used 16 vCPU-minutes."]}}